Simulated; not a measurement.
{"formula": "K2NiSb2", "space_group": "Cmcm", "property": "Bader charges", "method": {"name": "r²SCAN+rVV10, with Bader's analysis of the density", "program": "our DFT code", "known_error": "In our tests on over 100 crystals, our DFT code's and VASP's mean charges of an element differed by 0.01 e in the median, and by about 0.3 e at most, in perchlorates, where our DFT code's match a calculation with all the electrons."}, "notes": ["A Bader charge is not an oxidation state: in a salt it's usually smaller, and in an alloy it also counts how the atoms share the space.", "Our own script averages the atoms' charges, and gives any maximum of the density on a bond between two like atoms of a non-metal or metalloid to those atoms.", "The values leave out spin–orbit coupling.", "The remaining notes are on the crystal's structure and ground state.", "Without spin–orbit coupling, a narrow gap in r²SCAN+rVV10 of a compound of Sb, Te, Hg or Tl can be too wide as well as too narrow."], "structure": {"cell": {"a": 7.091, "b": 13.982, "c": 6.12}, "sites": [["K", "4c", 0, 0.1979, 0.25], ["K", "4c", 0, 0.6064, 0.25], ["Ni", "4a", 0, 0, 0], ["Sb", "8g", 0.1978, 0.8982, 0.25]], "relaxed_in": "r²SCAN+rVV10", "starting_structure": "a calculated one from the Alexandria database"}, "values": {"mean_charges_e": {"K": 0.76, "Ni": -0.24, "Sb": -0.64}, "mean_basin_volumes_Å3": {"K": 22.9, "Ni": 17.5, "Sb": 44.2}}, "ground_state": {"method": "r²SCAN+rVV10", "program": "our DFT code", "energy_above_hull_meV_per_atom": 34, "magnetic_order": "none"}, "run_times": {"this_property": ["Our DFT code, r²SCAN+rVV10 single point with Bader charges (10 atoms, 128 k-points): 52 s on 4 vCPUs (Intel Xeon)."]}}